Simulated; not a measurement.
{"step": "NH3* + Br* → NH2* + HBr*", "face": "Al₃Sc(111)", "about": "Part of a network of reactions for the thermal atomic layer deposition of Al3Sc on itself. The slab was cut from the crystal at rev-vdW-DF2's lattice (a = 4.094 Å), and is 7.3 Å thick, with its lowest 50% of atoms held and Al and Sc outermost. In rev-vdW-DF2 it had the lowest surface energy of 9 endings of 5 low-index faces that aren't polar, each in its smallest cell, at chemical potentials midway between those of the film's equilibria with its two neighbouring solids. In rev-vdW-DF2's tests of this slab with Cl, CO and an adatom, a finer k-mesh than the energies' moved an energy of adsorption by up to 0.03 eV (2.3%), a wider cell (where the site was the same) by 0.04 eV (2.8%), and more held layers by 0.11 eV (7.6%), where the percentages are of those energies' mean size.", "method": "Plane-wave PAW DFT in our DFT code. rev-vdW-DF2 made the structures and vibrations, from starts that learned potentials proposed, and r²SCAN+rVV10, optB88-vdW and RPBE are single points on those structures. optB88-vdW is close kin to rev-vdW-DF2, so their agreement shows little, and RPBE has no dispersion, so it binds large fragments too weakly. A star marks what is adsorbed. Each fragment is alone in its cell on a clean face, where a film that grows is crowded and rough. Energies are electronic, with no zero-point energy unless they say so. The slab is Al48Sc16, with its lowest 32 atoms held, in a cell of 1.16 nm² by 25 Å, with a dipole correction. Its k-mesh is 2×2 shifted for structures and 3×3 shifted for energies, which are extrapolated from a Gaussian smearing of 0.2 eV. Each energy had a search for lower electronic states. rev-vdW-DF2's also tested for a magnet, and the other methods have spin only where it found one. Wavenumbers are with the slab held still, so by the reduced mass the stretch of a bond to one of its atoms is too low, by up to about half where that atom is much the lighter. Reactants and products are each at their lowest found, and apart, from runs that aren't among those timed here. Atoms count as bonded within 1.22 times the sum of their covalent radii plus 0.1 Å, and hollows of different stacking aren't told apart.", "search": "The learned potential PET-MAD began 18 scans and 40 guesses with the bonds half made, and refined the lowest, which it also tried at 24 other places. Another learned potential climbed from 32 copies of the lowest tops. DFT tried 2 of the lowest paths, and a lower one may exist. Moves between sites and conformers are taken to be faster than the step. One calculator jumped between all these structures, which is the likely cause of any warning on its trajectory's energy.", "known_errors": ["Against 15 barriers of small molecules on Ru, Rh, Ir and NiAl, derived from measurements (three are those of functionals that match molecular beams, one of them RPBE), the mean absolute error was 0.41 eV (46% of the mean size) in rev-vdW-DF2, 0.50 (55%) in r²SCAN+rVV10, 0.35 (39%) in optB88-vdW and 0.16 (18%) in RPBE. On average rev-vdW-DF2 put the 7 from the gas 0.56 eV (77%) too low, the 5 splittings on the surface 0.29 eV (31%) too low and the 3 recombinations 0.28 eV (22%) too high. In rev-vdW-DF2, 29 differences between them of over 0.2 eV (0.87 on average) were 58% off, and 86% had the right sign. So rev-vdW-DF2 missed our pass mark (0.2 eV and 25%, with differences under 50% off and 85% right in sign). RPBE met it. Trends between faces are barely tested. No measured case had a halogen, a precursor or a large ligand, or was on Mo or a silicide.", "A random 162 steps were searched again on PET-MAD alone, about three times as hard and from another seed. In rev-vdW-DF2 its top was over 0.1 eV lower (about 14% of a typical barrier) in 24, and that much higher in 11. Only 10 of the lower ones were converged saddles that lead to the products, and those were at most 0.5 eV lower.", "As a test of the program alone, VASP made r²SCAN+rVV10 single points on the same structures for 1099 steps of smaller fragments without spin. Its barriers differed from our DFT code's by a mean 0.004 eV (0.6% of their mean size), and by at most 0.03."], "outcome": "The top is a saddle that was converged on DFT's forces, with a negative curvature along its mode. DFT relaxations from its two sides gave the structures before and after it. Those could stop at 0.05 eV/Å, so either may be a shelf and no true minimum.", "top_above_the_reactants_eV": {"rev-vdW-DF2": 1.59, "r²SCAN+rVV10": 1.66, "optB88-vdW": 1.59, "RPBE": 1.67, "range": "0.08 eV, 5% of their mean size (0.07 eV without RPBE)"}, "reaction_energy_eV": {"rev-vdW-DF2": 1.46, "r²SCAN+rVV10": 1.52, "optB88-vdW": 1.44, "RPBE": 1.49, "range": "0.08 eV, 5% of their mean size (0.08 eV without RPBE)", "signs": "agree"}, "rates": {"about": "By transition-state theory, at kT/h over the highest in free energy of the top and the two sides, with no tunnelling, diffusion or count of equivalent paths. Where two fragments meet, a constant is per site, and is to be multiplied by both coverages. The adsorbate's atoms vibrate harmonically on a rigid slab, with imaginary modes and those under 50 cm⁻¹ raised to that, which understates the entropy of what is loosely bound.", "°C": [200, 300, 400], "forward": {"rev-vdW-DF2_zero_point_change_to_the_top_eV": -0.15, "rev-vdW-DF2_prefactor_over_the_top_at_300_°C_per_s": "4.1e+11", "log10_rate_constant_per_s": {"rev-vdW-DF2": [-3.6, -1.0, 0.9], "r²SCAN+rVV10": [-4.4, -1.6, 0.3], "optB88-vdW": [-3.7, -1.0, 0.9], "RPBE": [-4.5, -1.7, 0.2], "range": [0.9, 0.7, 0.7], "range_without_RPBE": [0.8, 0.6, 0.6]}}, "backward": {"rev-vdW-DF2_zero_point_change_to_the_top_eV": -0.01, "rev-vdW-DF2_prefactor_over_the_top_at_300_°C_per_s": "8.1e+11", "log10_rate_constant_per_s": {"rev-vdW-DF2": [10.6, 10.8, 11.0], "r²SCAN+rVV10": [10.6, 10.8, 10.9], "optB88-vdW": [10.4, 10.7, 10.8], "RPBE": [10.1, 10.4, 10.6], "range": [0.5, 0.4, 0.4], "range_without_RPBE": [0.2, 0.1, 0.2]}}}, "in_rev-vdW-DF2": {"apart": {"NH3*": "N to 1 Sc", "Br*": "Br to 2 Al and 1 Sc", "HBr*": "Br to 1 Sc", "NH2*": "N to 1 Al and 1 Sc"}, "along_the_path": {"before": {"eV_against_the_top_on_the_structures_mesh": -1.27, "parting_N1–H4_Å": 1.04, "forming_H4–Br5_Å": 2.43, "bonded": "N to 1 Al; Br to 1 Sc"}, "top": {"eV_against_the_top_on_the_structures_mesh": 0.0, "parting_N1–H4_Å": 1.8, "forming_H4–Br5_Å": 1.53, "bonded": "N to 1 Al and 1 Sc; Br to 1 Sc"}, "after": {"eV_against_the_top_on_the_structures_mesh": -0.12, "parting_N1–H4_Å": 3.77, "forming_H4–Br5_Å": 1.46, "bonded": "N to 1 Al and 1 Sc; Br to 1 Sc"}}, "at_the_top": {"bonds_to_the_slab_Å": {"N1–Al(s)": [1.97], "N1–Sc(s)": [2.46], "Br5–Sc(s)": [2.97]}, "own_bonds_Å": {"N1–H2": 1.03, "N1–H3": 1.03, "H4–Br5": 1.53}, "bader_charge_e": -0.86, "bader_charges_e": {"N1": -1.46, "H2": 0.36, "H3": 0.35, "H4": 0.23, "Br5": -0.34}, "work_function_eV": {"clean": 4.43, "with_it": 4.11}, "d_band_centre_of_the_bonded_atoms_when_clean_eV": 1.95, "largest_move_of_a_slab_atom_Å": 0.25, "wavenumbers_cm-1": "163i 34 61 108 175 396 491 567 598 730 830 1471 1579 3318 3415", "structure_Å": "N1 0.00 0.00 1.59; H2 -0.57 0.61 2.18; H3 0.84 -0.29 2.10; H4 -0.84 -1.41 2.32; Br5 -1.57 -2.68 2.76; Sc(s) 0.83 1.63 -0.06; Al(s) -0.67 -0.80 -0.08; Sc(s) -2.04 -3.31 -0.11"}}, "run_times": ["a search for a fragment's poses with the learned potential PET-MAD (68 atoms): 129 s on 16 vCPUs (AMD EPYC).", "a search for a step's saddles with the learned potential PET-MAD (69 atoms): 1,255 s on 16 vCPUs (AMD EPYC).", "rev-vdW-DF2 search for a saddle and its ends in our DFT code, with the learned potential PET-MAD choosing the steps, 2 runs (69 atoms): 217 to 240 s each on 16 vCPUs (AMD EPYC).", "rev-vdW-DF2 relaxation of a slab in our DFT code (64 atoms): 17 s on 16 vCPUs (AMD EPYC).", "rev-vdW-DF2 single point on a slab in our DFT code, with a search for lower electronic states, 3 runs (64 to 69 atoms): 14 to 217 s each on 16 vCPUs (AMD EPYC).", "r²SCAN+rVV10 single point on a slab in our DFT code, with a search for lower electronic states, 2 runs (64 to 69 atoms): 59 to 152 s each on 16 vCPUs (AMD EPYC, Intel Xeon).", "optB88-vdW single point on a slab in our DFT code, with a search for lower electronic states, 2 runs (64 to 69 atoms): 23 to 35 s each on 16 vCPUs (AMD EPYC).", "RPBE single point on a slab in our DFT code, with a search for lower electronic states, 2 runs (64 to 69 atoms): 12 to 35 s each on 16 vCPUs (AMD EPYC).", "searches for saddles and their ends with a learned potential, and not DFT (69 atoms): 29 s on one shared H100.", "rev-vdW-DF2 force constants of an adsorbate by finite differences in our DFT code (69 atoms): 494 s on 16 vCPUs (AMD EPYC)."]}